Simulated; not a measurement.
{"series": "Capture at the levels of Ni_Al in rhombohedral LaAlO₃", "what_changes": "the charge", "about": "These values are gathered from the members' own records, and the series may have further members that aren't given here. A pair of members is compared in the methods that have both. The methods disagree on it if two put it in opposite orders, each by more than any stated margin, and it's otherwise too close to tell if one is within that margin. Signs are counted likewise. A percentage is null where the mean size is within the margin. Agreement between methods doesn't show that they're right.", "quantities": [{"quantity": "the level above the valence band, in eV", "methods_and_checks": ["DFT, in supercells of 120 to 224 sites, with the screened hybrid HSE06, r²SCAN with 1/ε∞ of exact exchange (DD-r²SCAN), the middle-range hybrid HISS and plain r²SCAN. Each has its own band edges and its own curves, along the line between the two charges' minima. A small v is a vacancy. HSE06's levels passed their lab check, missing 55 measured ones, mostly in Si, Ge and GaN, by 0.13 eV on average (10% of the gap), while HISS's and r²SCAN's failed it. HSE06's differences within a host missed by 0.14 eV, nearly their own mean size, its only three in oxides were about 0.4 eV too shallow, and no gate oxide or silicon nitride was checked."], "members": [{"member": "(+1/0)", "HSE06": 1.24, "DD-r²SCAN": 1.48, "HISS": 1.44, "r²SCAN": 1.07}, {"member": "(0/-1)", "HSE06": 1.53, "DD-r²SCAN": 1.73, "HISS": 1.81, "r²SCAN": 1.27}], "agreement": {"margin": 0.03, "all methods": {"on_each_member's_sign": {"agree": 2, "disagree": 0}, "on_each_pair's_order": {"disagree": 0}}, "DD-r²SCAN against HSE06": {"on_each_member's_sign": {"agree": 2, "disagree": 0}, "on_each_pair's_order": {"disagree": 0}, "mean_difference": 0.22, "mean_absolute_difference_as_percent_of_the_mean_size": 15.9, "mean_absolute_difference_in_changes_between_members_as_percent_of_their_mean_size": 13.8}, "HISS against HSE06": {"on_each_member's_sign": {"agree": 2, "disagree": 0}, "on_each_pair's_order": {"disagree": 0}, "mean_difference": 0.24, "mean_absolute_difference_as_percent_of_the_mean_size": 17.3, "mean_absolute_difference_in_changes_between_members_as_percent_of_their_mean_size": 27.6}, "r²SCAN against HSE06": {"on_each_member's_sign": {"agree": 2, "disagree": 0}, "on_each_pair's_order": {"disagree": 0}, "mean_difference": -0.215, "mean_absolute_difference_as_percent_of_the_mean_size": 15.5, "mean_absolute_difference_in_changes_between_members_as_percent_of_their_mean_size": 31.0}}}, {"quantity": "the mean of the two charges' relaxation energies, in eV", "methods_and_checks": ["DFT, in supercells of 120 to 224 sites, with the screened hybrid HSE06, r²SCAN with 1/ε∞ of exact exchange (DD-r²SCAN), the middle-range hybrid HISS and plain r²SCAN. Each has its own band edges and its own curves, along the line between the two charges' minima. A small v is a vacancy. These missed their lab check: 20 in HSE06, mostly in GaN, were too large by 0.17 eV on average (53% of their mean), as an offset and not a factor, though changes within a host were good to 28%."], "members": [{"member": "(+1/0)", "HSE06": 1.15, "DD-r²SCAN": 1.22, "HISS": 1.28, "r²SCAN": 0.99}, {"member": "(0/-1)", "HSE06": 1.24, "DD-r²SCAN": 1.26, "HISS": 1.39, "r²SCAN": 1.05}], "agreement": {"margin": 0.03, "all methods": {"on_each_member's_sign": {"agree": 2, "disagree": 0}, "on_each_pair's_order": {"disagree": 0}}, "DD-r²SCAN against HSE06": {"on_each_member's_sign": {"agree": 2, "disagree": 0}, "on_each_pair's_order": {"disagree": 0}, "mean_difference": 0.045, "mean_absolute_difference_as_percent_of_the_mean_size": 3.8, "mean_absolute_difference_in_changes_between_members_as_percent_of_their_mean_size": 55.6}, "HISS against HSE06": {"on_each_member's_sign": {"agree": 2, "disagree": 0}, "on_each_pair's_order": {"disagree": 0}, "mean_difference": 0.14, "mean_absolute_difference_as_percent_of_the_mean_size": 11.7, "mean_absolute_difference_in_changes_between_members_as_percent_of_their_mean_size": 22.2}, "r²SCAN against HSE06": {"on_each_member's_sign": {"agree": 2, "disagree": 0}, "on_each_pair's_order": {"disagree": 0}, "mean_difference": -0.175, "mean_absolute_difference_as_percent_of_the_mean_size": 14.6, "mean_absolute_difference_in_changes_between_members_as_percent_of_their_mean_size": 33.3}}}, {"quantity": "the classical barrier to capturing an electron, in eV, where the level is in the gap and the curves give one under 2.5", "methods_and_checks": ["DFT, in supercells of 120 to 224 sites, with the screened hybrid HSE06, r²SCAN with 1/ε∞ of exact exchange (DD-r²SCAN), the middle-range hybrid HISS and plain r²SCAN. Each has its own band edges and its own curves, along the line between the two charges' minima. A small v is a vacancy. These missed their lab check: half of 16 in HSE06 were 0.12 to 2.3 eV where the measured activation energy is under 0.09, so a high one doesn't show that the real capture is slow."], "members": [{"member": "(+1/0)", "note": "HSE06's and r²SCAN's rest on an extended curve."}, {"member": "(0/-1)"}]}, {"quantity": "the classical barrier to capturing a hole, in eV, where the level is in the gap and the curves give one under 2.5", "methods_and_checks": ["DFT, in supercells of 120 to 224 sites, with the screened hybrid HSE06, r²SCAN with 1/ε∞ of exact exchange (DD-r²SCAN), the middle-range hybrid HISS and plain r²SCAN. Each has its own band edges and its own curves, along the line between the two charges' minima. A small v is a vacancy. These missed their lab check: half of 16 in HSE06 were 0.12 to 2.3 eV where the measured activation energy is under 0.09, so a high one doesn't show that the real capture is slow."], "members": [{"member": "(+1/0)", "HSE06": 0.0, "DD-r²SCAN": 0.02, "HISS": 0.01, "r²SCAN": 0.01}, {"member": "(0/-1)", "note": "HSE06's, DD-r²SCAN's, HISS's and r²SCAN's rest on an extended curve.", "HSE06": 0.04, "HISS": 0.06, "r²SCAN": 0.03}]}]}